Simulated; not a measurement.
{"formula": "SrZn3Sb3", "space_group": "P6_3/m", "property": "optical response and colour of a metal", "method": {"name": "r²SCAN+rVV10", "program": "dft", "known_error": "In our tests on 21 metals, its reflectance near 633 nm missed the measured one by 4 percentage points in the median, but by 19 to 28 in copper, TiN and AuAl₂, and in an earlier test by 38 in VN."}, "notes": ["The spectrum is that of independent particles, without local fields or spin–orbit coupling. The free electrons' damping isn't calculated, but taken as 0.1 eV. The transitions between bands are smeared by 0.1 eV, and their lifetimes, which would smooth peaks and dips, are left out.", "A reflectance is a flat surface's at normal incidence, and the colour is that of its mirror reflection in daylight. They and ε are means over polarisations. The film is free-standing and has that mean ε, and the sunlight is AM1.5G. The sphere is far smaller than the wavelength, and a value for a range is a mean over photon energy. The dip is the lowest clear local minimum from 390 to 750 nm, and its place is only rough.", "The lowest plasmon is taken as the first energy at which ε₁ rises through zero with an ε₂ under 2, or under 5 if that zero is sharp. The strongest peak of energy loss can lie far higher. Over 8 eV ε₁ often grazes zero, so the plasmon can be many eV wide, and another zero could have counted. Its energy hasn't been tested against measurement."], "structure": {"cell": {"a": 10.412, "c": 4.444}, "sites": [["Sr", "2c", "1/3", "2/3", 0.25], ["Zn", "6h", 0.4099, 0.0618, 0.25], ["Sb", "6h", 0.4004, 0.3097, 0.25]], "relaxed_in": "r²SCAN+rVV10", "starting_structure": "a calculated one from the Alexandria database"}, "values": {"unscreened_plasma_energy_of_free_electrons_eV": 2.32, "least_unscreened_plasma_energy_over_polarisations_eV": 2.06, "polarisation_of_plasmon_and_onset": "along c", "lowest_plasmon_eV": 12.38, "interband_onset_eV": null, "reflectance_percent": {"450 nm": 42, "550 nm": 33, "633 nm": 26, "650 nm": 25}, "permittivity_at_633_nm": {"ε1": 8.7, "ε2": 3.2}, "dip_in_reflectance": {"wavelength_nm": 710, "reflectance_percent": 22}, "interband_ε2": {"0.5 eV": 19, "0.75 eV": 11, "1 eV": 8.1, "1.25 eV": 9.6, "1.5 eV": 7.2, "2 eV": 3.2, "3 eV": 15, "5 eV": 7.4}, "colour_CIELAB": {"L*": 64, "a*": -3, "b*": -11, "C*": 12}, "sunlight_absorbed_by_an_opaque_piece_percent": 64, "daylight_through_a_10_nm_film_percent": 51, "width_of_hyperbolic_range_eV": 0.0, "absorption_of_a_small_sphere_in_water_um2_per_um3": {"400 to 700 nm": 6.6, "700 to 1350 nm": 8.8}, "mean_interband_ε2_from_800_to_2500_nm": 9.9}, "ground_state": {"method": "r²SCAN+rVV10", "program": "dft", "energy_above_hull_meV_per_atom": 104, "magnetic_order": "none"}, "notes_on_the_results": {"notes": ["The free electrons' plasma energy is 2.32 eV (2.1 across c and 2.8 along c). The plasmon is given for light polarised along c, where the crystal conducts best. That polarisation's ε₁ first rises through zero at 0.74 eV, but with an ε₂ of 13 that is too damped to count as a plasmon. The lowest zero that is sharp, or has little loss, is the plasmon at 12.38 eV.", "Up to 8 eV, the mean ε₂ of the transitions between bands has a local peak of 20 at 3.3 eV. For light polarised along c, the ε₂ of the transitions between bands is already over 1 at 0.3 eV, the lowest energy that is looked at, so no onset is given. A clear window, in which it stays under 1 just above the plasmon, is looked for only where the plasmon lies under 5 eV.", "At 633 nm, depending on the polarisation, it reflects 25% across c and 28% along c, a contrast of 3 points.", "Between 0.5 and 5 eV, a small sphere of it in water absorbs with its most prominent peak at 1.63 eV, where its cross-section for each volume is 11 μm² per μm³ and ε is 2.4 + 6.3i for the polarisation that absorbs most. By 5 eV that cross-section has risen further, to 70. The sphere's plasmon needs ε₁ near −3.5 and a small ε₂.", "From 3.40 eV to 4.02 eV, ε₁ is negative for one polarisation and positive for another, and that is the widest of several such stretches. But to count as hyperbolic it has to be larger in size than ε₂ in both, and no such range is 0.05 eV wide. Within that stretch it comes nearest at 3.52 eV, where ε is 3.0 + 13i across c and −3.0 + 21i along c."]}, "run_times": {"this_property": ["r²SCAN+rVV10 single point with independent-particle optics (14 atoms, 250 k-points, 215 bands, k·p interpolation between the k-points): 61 s on 16 vCPUs (Intel Xeon)."]}}